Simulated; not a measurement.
{"material": "HfSi on ZnTe(001)", "family": "semiconductors under one contact", "design": {"semiconductor": "ZnTe", "face": "(001)", "contact": "HfSi"}, "name": "HfSi on ZnTe(001)", "semiconductor": "ZnTe", "semiconductor_face": "(001)", "contact": "HfSi", "contact_structure": "FeB type", "contact_space_group": "Pnma", "spin": "none, so any magnetic order is left out", "terminating_element": null, "segregated_element": null, "method": "Periodic cells of alternating semiconductor and contact, each with two interfaces and its own orientation of the contact, which takes the strain. The learned potential PET-MAD chose each cell's endings and arrangement. Our DFT code then relaxed all but the semiconductor's middle in r²SCAN (PAW, 480 eV). A barrier joins r²SCAN's Fermi level to the bulk's HSE06 band edges through the electrostatic potential in that middle, with spin–orbit coupling in the valence edge. It and the interface energy are means of the cell's two interfaces. The interface energy is against the bulk semiconductor and the strained contact, whose strain energy is the learned potential's, at the chemical potentials given, which are in the middle of any range that is left free, and against the pure element for any added atoms. That with no reservoir has each cell at the potentials that favour it least, of those that the two crystals allow. A relaxation has settled once its forces are under 0.12 eV/Å and the next step promises under 0.03 eV, or once they are under 0.35 eV/Å and two steps have gained under 0.03 eV.", "check_against_measurements": {"summary": "The calculated electron barriers were compared with 84 published values, for cleanly laid metals and a few silicides on 16 semiconductors, and their difference between two semiconductors under one contact was 0.42 eV off (root mean square), or 0.38 eV without two partly finished cases. Diamond, SiC, GaN and ZnO were then set aside, as their barriers had been 0.6 to 1.2 eV off in separate checks of changing the contact, and on the other eleven it was 0.30 eV off, against 0.58 eV for predicting none, with barriers that were 0.16 eV too low on average, and nearly 0.4 eV on ZnS, ZnTe and CdTe. The difference between two contacts on one III–V crystal was worse than predicting none, and so was that between two nitrides or other such compounds on Si or Ge. On Ge, counting a later comparison, six of the seven contacts that were calculated under 0.35 eV measure 0.49 to 0.60. The ordered alloys, InAs, GaSb, AlSb, AlP, BP, BAs, BeTe, CdSe, the polar faces of CdS, compound contacts on any of these but Si and Ge, hole barriers, interface energies and the effect of changing the face are unchecked.", "properties": {"electron barrier": {"bar": "missed, with an error in a change of 0.42 eV, against a bar of 0.40 and 1.50 for predicting no change, once two partly finished cases are counted", "least_change_taken_as_resolved": "0.45 eV"}}, "failed": {"a barrier's change between two contacts on one III–V crystal": "an error in a change of 0.22 eV, against a bar of 0.40 and 0.17 for predicting no change", "a barrier's change between two nitrides or other such compounds on Si or Ge": "an error in a change of 0.36 eV, against a bar of 0.40 and 0.26 for predicting no change"}}, "notes": ["every interface is clean and at 0 K; the search lets the outer 3 to 4 Å of each crystal mix, which for a reactive metal can take up most or all of the contact, as that may be only 11 Å thick", "the search is short and can miss the lowest arrangement, and the barriers have no image lowering or band bending", "the k-mesh is shifted to leave out the zone's centre, so states at a band's very edge aren't sampled; a negative barrier means that the Fermi level lies in the band, and its size is rough", "VASP supplied the band edges' small steps from the k-mesh to the true extrema, and the spin–orbit shift"], "caution": "Some of these results are doubtful; see the notes after them.", "electron_barrier_eV": 1.23, "hole_barrier_eV": 0.73, "hse06_band_gap_eV": 1.96, "interface_energy_J_per_m2": 1.06, "interface_energy_with_no_reservoir_J_per_m2": 1.9, "values_are": "means over the cells", "cells_without_a_result": 0, "barrier_standard_error_eV": 0.16, "barrier_standard_error_is": "from these cells' scatter", "chemical_potentials_against_the_elements_eV": {"Zn": -0.57, "Te": -0.57, "Hf": -0.86, "Si": -0.86}, "cells": [{"contact_face": "(011)", "contact_strains_percent": [6.1, -0.4], "area_angstrom2": 93.5, "formula": "Hf40Si32Te45Zn40", "electron_barrier_eV": 1.01, "hole_barrier_eV": 0.95, "interface_energy_J_per_m2": 0.77, "rough_electron_barriers_at_the_semiconductors_upper_and_lower_faces_from_the_field_in_its_middle_eV": [0.86, 1.16], "k_mesh": [4, 4, 1], "largest_force_eV_per_angstrom": 0.077, "relaxation_settled": true, "thickest_mixed_layer_angstrom": 0.0, "contact_atoms": 72, "contact_atoms_over_3.6_angstrom_from_the_semiconductors": 54, "structure_from_the_learned_potential": {"lattice_angstrom": [[4.324, 8.647, 0.0], [-8.647, 4.324, 0.0], [-1.725, 4.935, 40.507]], "species": ["Hf", "Hf", "Hf", "Hf", "Si", "Si", "Si", "Si", "Si", "Si", "Si", "Si", "Hf", "Hf", "Hf", "Hf", "Hf", "Hf", "Hf", "Hf", "Te", "Te", "Te", "Te", "Te", "Zn", "Zn", "Zn", "Zn", "Zn", "Te", "Te", "Te", "Te", "Te", "Zn", "Zn", "Zn", "Zn", "Zn", "Te", "Te", "Te", "Te", "Te", "Zn", "Zn", "Zn", "Zn", "Zn", "Te", "Te", "Te", "Te", "Te", "Zn", "Zn", "Zn", "Zn", "Zn", "Te", "Te", "Te", "Te", "Te", "Zn", "Zn", "Zn", "Zn", "Zn", "Te", "Te", "Te", "Te", "Te", "Zn", "Zn", "Zn", "Zn", "Zn", "Te", "Te", "Te", "Te", "Te", "Zn", "Zn", "Zn", "Zn", "Zn", "Te", "Te", "Te", "Te", "Te", "Zn", "Zn", "Zn", "Zn", "Zn", "Te", "Te", "Te", "Te", "Te", "Hf", "Hf", "Hf", "Hf", "Hf", "Hf", "Hf", "Hf", "Si", "Si", "Si", "Si", "Si", "Si", "Si", "Si", "Hf", "Hf", "Hf", "Hf", "Hf", "Hf", "Hf", "Hf", "Si", "Si", "Si", "Si", "Si", "Si", "Si", "Si", "Hf", "Hf", "Hf", "Hf", "Hf", "Hf", "Hf", "Hf", "Si", "Si", "Si", "Si", "Si", "Si", "Si", "Si", "Hf", "Hf", "Hf", "Hf"], "cartesian_positions_angstrom": [[-1.941, 8.459, -17.542], [1.693, 8.572, -17.525], [0.243, 1.938, -17.492], [-4.839, 6.389, -17.477], [-4.378, 12.106, -16.776], [-0.246, 10.57, -16.763], [1.867, 4.087, -16.774], [-2.24, 5.66, -16.742], [-0.136, 6.972, -16.191], [-4.349, 8.682, -15.972], [-2.156, 2.238, -15.958], [-6.659, 4.732, -15.917], [2.376, 6.295, -15.34], [-0.403, 4.298, -15.297], [-4.086, 4.157, -15.263], [-2.604, 10.657, -15.217], [-2.498, 7.264, -14.701], [-6.18, 6.988, -14.675], [-0.557, 0.584, -14.65], [0.371, 9.097, -14.648], [0.054, 6.484, -13.07], [-4.517, 11.214, -12.987], [-4.731, 2.6, -12.923], [0.188, 2.705, -12.865], [-4.203, 6.076, -12.808], [-2.293, 9.286, -12.727], [2.065, 9.503, -12.42], [2.131, 6.404, -11.182], [-6.45, 6.381, -11.17], [-1.976, 6.303, -11.006], [-2.17, 8.697, -10.067], [-2.145, 4.007, -9.969], [-6.513, 4.137, -9.977], [2.151, 8.664, -9.904], [-6.45, 8.587, -9.794], [-4.33, 4.33, -8.484], [-8.558, 4.365, -8.406], [-0.038, 8.7, -8.418], [-0.1, 4.31, -8.365], [-4.249, 8.656, -8.35], [-0.011, 10.831, -6.883], [-4.307, 6.469, -6.891], [-4.318, 10.832, -6.88], [-0.001, 2.158, -6.848], [-0.012, 6.512, -6.906], [2.162, 6.486, -5.35], [-2.162, 2.162, -5.35], [-2.162, 6.486, -5.35], [-2.162, 10.809, -5.35], [-6.486, 6.486, -5.35], [2.162, 8.647, -3.822], [-2.162, 4.324, -3.822], [-2.162, 8.647, -3.822], [-6.486, 4.324, -3.822], [-6.486, 8.647, -3.822], [-4.324, 8.647, -2.293], [0.0, 0.0, -2.293], [0.0, 4.324, -2.293], [0.0, 8.647, -2.293], [-4.324, 4.324, -2.293], [-4.324, 10.809, -0.764], [0.0, 2.162, -0.764], [0.0, 6.486, -0.764], [0.0, 10.809, -0.764], [-4.324, 6.486, -0.764], [-2.162, 6.486, 0.764], [-2.162, 10.809, 0.764], [-6.486, 6.486, 0.764], [2.162, 6.486, 0.764], [-2.162, 2.162, 0.764], [-2.162, 8.647, 2.293], [-6.486, 4.324, 2.293], [-6.486, 8.647, 2.293], [2.162, 8.647, 2.293], [-2.162, 4.324, 2.293], [0.0, 4.324, 3.822], [0.0, 8.647, 3.822], [-4.324, 4.324, 3.822], [-4.324, 8.647, 3.822], [-8.647, 4.324, 3.822], [0.0, 6.486, 5.35], [0.0, 10.809, 5.35], [-4.324, 6.486, 5.35], [-4.324, 10.809, 5.35], [0.0, 2.162, 5.35], [-6.494, 6.502, 6.843], [2.156, 6.464, 6.838], [-2.16, 2.172, 6.836], [-2.147, 6.624, 6.887], [-2.146, 10.675, 6.899], [2.125, 8.625, 8.346], [-6.468, 4.335, 8.35], [-2.131, 4.361, 8.351], [-2.377, 8.64, 8.543], [2.14, 4.309, 8.432], [-0.102, 8.65, 9.729], [-4.327, 12.769, 9.721], [-4.295, 4.521, 9.772], [-0.066, 4.395, 9.951], [-6.182, 8.382, 11.053], [-4.399, 2.307, 11.236], [-0.311, 1.906, 11.452], [0.11, 6.569, 11.633], [-3.759, 6.351, 11.656], [-4.325, 11.13, 11.825], [0.6, 4.006, 13.239], [-4.726, 8.45, 13.347], [-2.494, 1.882, 13.331], [-1.85, 10.311, 13.356], [-1.74, 6.831, 13.91], [1.964, 6.903, 13.954], [-8.201, 4.615, 13.964], [-4.595, 4.751, 13.984], [-1.989, 4.147, 14.55], [-0.002, 8.838, 14.604], [-6.504, 6.682, 14.624], [-4.193, 10.574, 14.865], [0.06, 5.408, 15.4], [2.458, 9.102, 15.418], [-6.423, 3.222, 15.426], [-4.087, 6.962, 15.432], [-3.815, 2.483, 16.125], [-0.252, 2.618, 16.131], [-2.391, 9.072, 16.194], [-6.015, 8.969, 16.195], [0.558, 7.567, 16.964], [-5.948, 5.404, 16.967], [-2.378, 5.482, 16.928], [-4.523, 12.01, 17.038], [-1.936, 11.273, 17.753], [0.202, 4.795, 17.726], [2.187, 9.69, 17.733], [-4.296, 7.515, 17.751], [2.319, 6.116, 18.437], [-4.18, 3.937, 18.396], [-1.815, 7.688, 18.424], [0.334, 1.281, 18.418], [-1.602, 3.264, 19.173], [-3.736, 9.726, 19.212], [-0.177, 9.814, 19.186], [-6.663, 7.687, 19.203], [2.771, 8.322, 19.975], [-3.718, 6.128, 19.964], [-0.134, 6.223, 19.978], [-6.648, 4.094, 19.957], [-4.056, 3.381, 20.724], [2.447, 5.555, 20.761], [0.082, 1.803, 20.735], [-2.066, 8.219, 20.742], [-4.118, 11.19, 21.422], [-1.933, 4.693, 21.421], [0.403, 8.44, 21.42], [-6.078, 6.303, 21.423], [0.652, 4.002, 22.225], [-1.532, 10.456, 22.137], [-2.296, 1.915, 22.179], [-4.429, 8.418, 22.198]]}, "structure_relaxed_in_r2scan": {"lattice_angstrom": [[4.324, 8.647, 0.0], [-8.647, 4.324, 0.0], [-1.649, 4.965, 40.517]], "species": ["Hf", "Hf", "Hf", "Hf", "Si", "Si", "Si", "Si", "Si", "Si", "Si", "Si", "Hf", "Hf", "Hf", "Hf", "Hf", "Hf", "Hf", "Hf", "Te", "Te", "Te", "Te", "Te", "Zn", "Zn", "Zn", "Zn", "Zn", "Te", "Te", "Te", "Te", "Te", "Zn", "Zn", "Zn", "Zn", "Zn", "Te", "Te", "Te", "Te", "Te", "Zn", "Zn", "Zn", "Zn", "Zn", "Te", "Te", "Te", "Te", "Te", "Zn", "Zn", "Zn", "Zn", "Zn", "Te", "Te", "Te", "Te", "Te", "Zn", "Zn", "Zn", "Zn", "Zn", "Te", "Te", "Te", "Te", "Te", "Zn", "Zn", "Zn", "Zn", "Zn", "Te", "Te", "Te", "Te", "Te", "Zn", "Zn", "Zn", "Zn", "Zn", "Te", "Te", "Te", "Te", "Te", "Zn", "Zn", "Zn", "Zn", "Zn", "Te", "Te", "Te", "Te", "Te", "Hf", "Hf", "Hf", "Hf", "Hf", "Hf", "Hf", "Hf", "Si", "Si", "Si", "Si", "Si", "Si", "Si", "Si", "Hf", "Hf", "Hf", "Hf", "Hf", "Hf", "Hf", "Hf", "Si", "Si", "Si", "Si", "Si", "Si", "Si", "Si", "Hf", "Hf", "Hf", "Hf", "Hf", "Hf", "Hf", "Hf", "Si", "Si", "Si", "Si", "Si", "Si", "Si", "Si", "Hf", "Hf", "Hf", "Hf"], "cartesian_positions_angstrom": [[-1.961, 8.449, -17.547], [1.669, 8.551, -17.507], [0.219, 1.932, -17.501], [-4.853, 6.367, -17.497], [-4.401, 12.094, -16.769], [-0.262, 10.551, -16.752], [1.839, 4.05, -16.753], [-2.278, 5.642, -16.748], [-0.149, 6.955, -16.186], [-4.353, 8.643, -15.97], [-2.161, 2.25, -15.974], [-6.67, 4.724, -15.956], [2.37, 6.269, -15.349], [-0.416, 4.314, -15.28], [-4.094, 4.141, -15.259], [-2.611, 10.642, -15.23], [-2.476, 7.253, -14.721], [-6.133, 6.932, -14.678], [-0.547, 0.59, -14.654], [0.416, 9.111, -14.651], [0.079, 6.506, -13.075], [-4.541, 11.213, -13.006], [-4.753, 2.572, -12.905], [0.225, 2.71, -12.871], [-4.17, 6.072, -12.786], [-2.328, 9.255, -12.763], [2.096, 9.577, -12.437], [2.1, 6.427, -11.18], [-6.422, 6.4, -11.18], [-1.983, 6.315, -10.976], [-2.169, 8.713, -10.069], [-2.136, 4.017, -9.946], [-6.508, 4.157, -9.966], [2.158, 8.698, -9.914], [-6.446, 8.601, -9.781], [-4.33, 4.348, -8.485], [-8.557, 4.373, -8.409], [-0.029, 8.709, -8.433], [-0.096, 4.321, -8.354], [-4.24, 8.657, -8.352], [-0.01, 10.839, -6.878], [-4.305, 6.476, -6.879], [-4.315, 10.838, -6.874], [0.0, 2.164, -6.836], [-0.01, 6.526, -6.897], [2.162, 6.486, -5.35], [-2.162, 2.162, -5.35], [-2.162, 6.486, -5.35], [-2.162, 10.809, -5.35], [-6.486, 6.486, -5.35], [2.162, 8.647, -3.822], [-2.162, 4.324, -3.822], [-2.162, 8.647, -3.822], [-6.486, 4.324, -3.822], [-6.486, 8.647, -3.822], [-4.324, 8.647, -2.293], [0.0, 0.0, -2.293], [0.0, 4.324, -2.293], [0.0, 8.647, -2.293], [-4.324, 4.324, -2.293], [-4.324, 10.809, -0.764], [0.0, 2.162, -0.764], [0.0, 6.486, -0.764], [0.0, 10.809, -0.764], [-4.324, 6.486, -0.764], [-2.162, 6.486, 0.764], [-2.162, 10.809, 0.764], [-6.486, 6.486, 0.764], [2.162, 6.486, 0.764], [-2.162, 2.162, 0.764], [-2.162, 8.647, 2.293], [-6.486, 4.324, 2.293], [-6.486, 8.647, 2.293], [2.162, 8.647, 2.293], [-2.162, 4.324, 2.293], [0.0, 4.324, 3.822], [0.0, 8.647, 3.822], [-4.324, 4.324, 3.822], [-4.324, 8.647, 3.822], [-8.647, 4.324, 3.822], [0.0, 6.486, 5.35], [0.0, 10.809, 5.35], [-4.324, 6.486, 5.35], [-4.324, 10.809, 5.35], [0.0, 2.162, 5.35], [-6.498, 6.516, 6.855], [2.152, 6.462, 6.846], [-2.158, 2.184, 6.853], [-2.145, 6.622, 6.899], [-2.141, 10.686, 6.908], [2.106, 8.628, 8.338], [-6.482, 4.346, 8.346], [-2.103, 4.367, 8.375], [-2.385, 8.647, 8.528], [2.159, 4.316, 8.436], [-0.118, 8.642, 9.734], [-4.35, 12.733, 9.731], [-4.293, 4.521, 9.771], [-0.043, 4.379, 10.015], [-6.225, 8.337, 11.059], [-4.434, 2.316, 11.24], [-0.37, 1.857, 11.484], [0.126, 6.612, 11.648], [-3.763, 6.342, 11.659], [-4.348, 11.109, 11.828], [0.568, 3.97, 13.212], [-4.776, 8.457, 13.351], [-2.555, 1.876, 13.331], [-1.897, 10.306, 13.352], [-1.759, 6.807, 13.91], [1.94, 6.892, 13.973], [-8.218, 4.586, 13.953], [-4.612, 4.736, 13.965], [-2.001, 4.119, 14.566], [-0.041, 8.849, 14.599], [-6.524, 6.662, 14.637], [-4.196, 10.57, 14.865], [0.054, 5.388, 15.388], [2.452, 9.105, 15.406], [-6.413, 3.21, 15.42], [-4.105, 6.966, 15.416], [-3.829, 2.48, 16.152], [-0.262, 2.605, 16.143], [-2.394, 9.069, 16.213], [-6.018, 8.972, 16.193], [0.558, 7.565, 16.935], [-5.949, 5.378, 16.952], [-2.376, 5.489, 16.91], [-4.527, 12.009, 17.03], [-1.952, 11.261, 17.765], [0.194, 4.799, 17.729], [2.179, 9.682, 17.735], [-4.314, 7.495, 17.751], [2.324, 6.12, 18.426], [-4.147, 3.95, 18.41], [-1.79, 7.695, 18.417], [0.36, 1.272, 18.419], [-1.594, 3.261, 19.178], [-3.751, 9.714, 19.205], [-0.169, 9.817, 19.198], [-6.667, 7.677, 19.198], [2.792, 8.326, 19.971], [-3.676, 6.146, 19.976], [-0.109, 6.231, 19.982], [-6.595, 4.105, 19.973], [-4.031, 3.381, 20.751], [2.45, 5.546, 20.762], [0.092, 1.796, 20.749], [-2.053, 8.23, 20.745], [-4.077, 11.205, 21.417], [-1.886, 4.696, 21.427], [0.442, 8.453, 21.432], [-6.024, 6.324, 21.43], [0.692, 3.994, 22.237], [-1.493, 10.455, 22.162], [-2.261, 1.922, 22.216], [-4.389, 8.443, 22.201]]}}, {"contact_face": "(100)", "contact_strains_percent": [0.1, -5.3], "area_angstrom2": 112.2, "formula": "Hf60Si48Te56Zn47", "electron_barrier_eV": 1.3, "hole_barrier_eV": 0.66, "interface_energy_J_per_m2": 1.06, "rough_electron_barriers_at_the_semiconductors_upper_and_lower_faces_from_the_field_in_its_middle_eV": [1.24, 1.36], "k_mesh": [4, 2, 1], "largest_force_eV_per_angstrom": 0.114, "relaxation_settled": true, "thickest_mixed_layer_angstrom": 0.0, "contact_atoms": 108, "contact_atoms_over_3.6_angstrom_from_the_semiconductors": 84, "structure_from_the_learned_potential": {"lattice_angstrom": [[4.324, 4.324, 0.0], [-12.971, 12.971, 0.0], [-4.878, 3.68, 43.674]], "species": ["Si", "Si", "Si", "Si", "Si", "Si", "Si", "Si", "Si", "Si", "Si", "Si", "Hf", "Hf", "Hf", "Hf", "Hf", "Hf", "Hf", "Hf", "Hf", "Hf", "Hf", "Hf", "Te", "Zn", "Te", "Te", "Te", "Te", "Zn", "Te", "Te", "Zn", "Zn", "Te", "Te", "Te", "Zn", "Te", "Te", "Te", "Zn", "Zn", "Zn", "Zn", "Zn", "Zn", "Te", "Te", "Te", "Te", "Te", "Te", "Zn", "Zn", "Zn", "Zn", "Zn", "Zn", "Te", "Te", "Te", "Te", "Te", "Te", "Zn", "Zn", "Zn", "Zn", "Zn", "Zn", "Te", "Te", "Te", "Te", "Te", "Te", "Zn", "Zn", "Zn", "Zn", "Zn", "Zn", "Te", "Te", "Te", "Te", "Te", "Te", "Zn", "Zn", "Zn", "Zn", "Zn", "Zn", "Te", "Te", "Te", "Te", "Te", "Te", "Zn", "Zn", "Zn", "Zn", "Zn", "Zn", "Te", "Te", "Te", "Te", "Te", "Te", "Zn", "Zn", "Zn", "Zn", "Te", "Te", "Zn", "Zn", "Te", "Te", "Te", "Te", "Te", "Hf", "Hf", "Hf", "Hf", "Hf", "Hf", "Hf", "Hf", "Hf", "Hf", "Hf", "Hf", "Si", "Si", "Si", "Si", "Si", "Si", "Si", "Si", "Si", "Si", "Si", "Si", "Hf", "Hf", "Hf", "Hf", "Hf", "Hf", "Hf", "Hf", "Hf", "Hf", "Hf", "Hf", "Si", "Si", "Si", "Si", "Si", "Si", "Si", "Si", "Si", "Si", "Si", "Si", "Hf", "Hf", "Hf", "Hf", "Hf", "Hf", "Hf", "Hf", "Hf", "Hf", "Hf", "Hf", "Si", "Si", "Si", "Si", "Si", "Si", "Si", "Si", "Si", "Si", "Si", "Si", "Hf", "Hf", "Hf", "Hf", "Hf", "Hf", "Hf", "Hf", "Hf", "Hf", "Hf", "Hf"], "cartesian_positions_angstrom": [[-10.336, 12.798, -17.582], [-3.148, 11.322, -17.584], [3.332, 4.858, -17.569], [-6.71, 12.087, -17.572], [-0.293, 5.579, -17.561], [-3.892, 6.29, -17.56], [-2.305, 4.513, -17.022], [-5.159, 10.292, -16.993], [1.289, 3.825, -16.962], [-8.705, 11.04, -16.959], [-1.565, 9.554, -16.939], [-7.985, 16.094, -16.927], [-8.366, 13.681, -16.13], [-4.705, 12.93, -16.098], [1.009, 1.395, -16.048], [-5.536, 7.855, -16.049], [1.697, 6.401, -16.047], [-1.92, 7.126, -16.026], [3.139, 3.551, -15.151], [-3.996, 4.873, -15.089], [-0.57, 4.228, -15.09], [-3.386, 9.968, -15.068], [-10.359, 11.523, -15.027], [-6.818, 10.769, -14.996], [-6.688, 13.384, -13.92], [-7.282, 8.271, -13.798], [-10.145, 14.086, -13.766], [-3.832, 7.359, -13.754], [-0.799, 1.68, -13.757], [-0.15, 6.716, -13.727], [-2.285, 4.352, -12.814], [-4.513, 10.766, -12.698], [-8.414, 10.552, -12.684], [-6.545, 10.879, -10.743], [-10.753, 15.08, -10.256], [2.192, 4.562, -10.084], [-2.176, 8.982, -10.046], [-2.172, 4.092, -10.067], [-2.206, 6.556, -10.241], [-10.797, 12.659, -9.969], [-6.467, 8.458, -9.957], [-6.492, 13.233, -9.876], [-8.633, 8.648, -8.421], [-12.949, 12.944, -8.428], [-4.367, 8.712, -8.42], [-8.614, 12.929, -8.373], [0.127, 4.314, -8.442], [-0.114, 8.675, -8.415], [-8.64, 10.789, -6.84], [-8.677, 15.134, -6.867], [-4.289, 6.502, -6.899], [-4.321, 10.822, -6.854], [-0.002, 2.168, -6.91], [-0.01, 6.486, -6.923], [-2.162, 10.809, -5.35], [-6.486, 10.809, -5.35], [2.162, 6.486, -5.35], [-2.162, 6.486, -5.35], [-6.486, 15.133, -5.35], [2.162, 2.162, -5.35], [-6.486, 8.647, -3.822], [-6.486, 12.971, -3.822], [-2.162, 4.324, -3.822], [-2.162, 8.647, -3.822], [-10.809, 12.971, -3.822], [2.162, 4.324, -3.822], [0.0, 8.647, -2.293], [-4.324, 8.647, -2.293], [4.324, 4.324, -2.293], [0.0, 4.324, -2.293], [-4.324, 12.971, -2.293], [-8.647, 12.971, -2.293], [-4.324, 6.486, -0.764], [-4.324, 10.809, -0.764], [0.0, 2.162, -0.764], [0.0, 6.486, -0.764], [-8.647, 10.809, -0.764], [-8.647, 15.133, -0.764], [2.162, 6.486, 0.764], [-2.162, 6.486, 0.764], [-6.486, 15.133, 0.764], [2.162, 2.162, 0.764], [-2.162, 10.809, 0.764], [-6.486, 10.809, 0.764], [-2.162, 4.324, 2.293], [-2.162, 8.647, 2.293], [-10.809, 12.971, 2.293], [2.162, 4.324, 2.293], [-6.486, 8.647, 2.293], [-6.486, 12.971, 2.293], [4.324, 4.324, 3.822], [0.0, 4.324, 3.822], [-4.324, 12.971, 3.822], [-8.647, 12.971, 3.822], [0.0, 8.647, 3.822], [-4.324, 8.647, 3.822], [0.0, 2.162, 5.35], [0.0, 6.486, 5.35], [-8.647, 10.809, 5.35], [-8.647, 15.133, 5.35], [-4.324, 6.486, 5.35], [-4.324, 10.809, 5.35], [-6.49, 15.322, 6.829], [2.166, 2.103, 6.906], [-2.157, 10.64, 6.863], [-6.477, 10.774, 6.814], [2.155, 6.453, 6.911], [-2.178, 6.576, 6.897], [-6.39, 13.045, 8.206], [-6.461, 8.568, 8.304], [-1.924, 8.609, 8.516], [-11.002, 13.004, 8.503], [-2.411, 4.348, 8.471], [2.283, 4.29, 8.521], [-8.64, 12.707, 9.358], [-0.097, 4.345, 9.504], [-4.218, 8.814, 9.588], [-8.618, 8.683, 9.768], [-8.425, 10.86, 11.19], [-4.458, 10.852, 11.245], [-2.142, 4.559, 11.254], [1.619, 4.028, 11.331], [0.015, 6.912, 12.179], [-3.79, 7.47, 12.203], [-0.622, 1.716, 12.231], [-9.992, 14.106, 12.274], [-6.54, 13.4, 12.459], [-0.314, 4.325, 13.421], [-6.682, 10.775, 13.486], [-10.253, 11.55, 13.535], [-3.857, 5.008, 13.57], [3.231, 3.604, 13.604], [-3.182, 10.067, 13.615], [-1.749, 7.24, 14.47], [1.875, 6.5, 14.492], [1.152, 1.449, 14.54], [-4.509, 12.966, 14.547], [-5.349, 7.942, 14.597], [-8.239, 13.733, 14.627], [-7.869, 16.159, 15.404], [-2.101, 4.599, 15.426], [-8.555, 11.09, 15.442], [1.423, 3.904, 15.435], [-1.378, 9.635, 15.466], [-4.991, 10.374, 15.494], [-0.118, 5.678, 16.001], [-6.549, 12.151, 16.034], [-3.696, 6.368, 16.04], [3.468, 4.931, 16.039], [-10.205, 12.848, 16.068], [-2.976, 11.393, 16.086], [-3.371, 8.819, 17.037], [0.235, 8.111, 17.018], [-6.972, 9.548, 17.041], [-9.876, 15.331, 17.005], [-6.245, 14.602, 17.017], [-0.516, 3.066, 17.012], [-5.524, 6.663, 18.042], [-1.928, 5.948, 18.017], [-4.817, 11.713, 18.042], [-12.044, 13.162, 18.015], [-8.411, 12.436, 18.017], [1.641, 5.236, 18.012], [-1.529, 8.545, 19.016], [-2.261, 3.51, 19.012], [-5.134, 9.264, 19.023], [-8.027, 15.039, 18.992], [-8.744, 9.992, 19.012], [1.336, 2.789, 19.0], [-7.156, 8.227, 19.602], [-3.547, 7.506, 19.603], [-6.442, 13.28, 19.589], [-0.685, 1.748, 19.584], [-10.048, 13.998, 19.573], [0.045, 6.792, 19.597], [-3.154, 10.101, 20.585], [-3.873, 5.062, 20.585], [-6.765, 10.826, 20.573], [3.323, 3.623, 20.565], [-10.369, 11.551, 20.564], [-0.276, 4.345, 20.574], [-5.319, 7.942, 21.586], [-1.711, 7.228, 21.586], [-4.605, 12.986, 21.576], [1.168, 1.464, 21.566], [-8.208, 13.711, 21.563], [1.89, 6.513, 21.578], [-1.393, 9.672, 22.571], [-2.105, 4.635, 22.57], [-5.006, 10.39, 22.56], [-7.879, 16.157, 22.547], [-8.61, 11.111, 22.552], [1.495, 3.914, 22.554], [-2.986, 11.426, 23.141], [-3.693, 6.388, 23.152], [-6.593, 12.15, 23.134], [3.516, 4.951, 23.132], [-10.184, 12.87, 23.133], [-0.084, 5.673, 23.15], [-3.39, 8.835, 24.136], [0.236, 8.119, 24.134], [-6.997, 9.549, 24.125], [-9.856, 15.317, 24.112], [-6.265, 14.588, 24.121], [-0.474, 3.073, 24.126], [-5.542, 6.668, 25.13], [-1.916, 5.975, 25.143], [-4.842, 11.708, 25.123], [-12.018, 13.155, 25.118], [-8.425, 12.422, 25.128], [1.701, 5.251, 25.131]]}, "structure_relaxed_in_r2scan": {"lattice_angstrom": [[4.324, 4.324, 0.0], [-12.971, 12.971, 0.0], [-4.852, 3.676, 43.644]], "species": ["Si", "Si", "Si", "Si", "Si", "Si", "Si", "Si", "Si", "Si", "Si", "Si", "Hf", "Hf", "Hf", "Hf", "Hf", "Hf", "Hf", "Hf", "Hf", "Hf", "Hf", "Hf", "Te", "Zn", "Te", "Te", "Te", "Te", "Zn", "Te", "Te", "Zn", "Zn", "Te", "Te", "Te", "Zn", "Te", "Te", "Te", "Zn", "Zn", "Zn", "Zn", "Zn", "Zn", "Te", "Te", "Te", "Te", "Te", "Te", "Zn", "Zn", "Zn", "Zn", "Zn", "Zn", "Te", "Te", "Te", "Te", "Te", "Te", "Zn", "Zn", "Zn", "Zn", "Zn", "Zn", "Te", "Te", "Te", "Te", "Te", "Te", "Zn", "Zn", "Zn", "Zn", "Zn", "Zn", "Te", "Te", "Te", "Te", "Te", "Te", "Zn", "Zn", "Zn", "Zn", "Zn", "Zn", "Te", "Te", "Te", "Te", "Te", "Te", "Zn", "Zn", "Zn", "Zn", "Zn", "Zn", "Te", "Te", "Te", "Te", "Te", "Te", "Zn", "Zn", "Zn", "Zn", "Te", "Te", "Zn", "Zn", "Te", "Te", "Te", "Te", "Te", "Hf", "Hf", "Hf", "Hf", "Hf", "Hf", "Hf", "Hf", "Hf", "Hf", "Hf", "Hf", "Si", "Si", "Si", "Si", "Si", "Si", "Si", "Si", "Si", "Si", "Si", "Si", "Hf", "Hf", "Hf", "Hf", "Hf", "Hf", "Hf", "Hf", "Hf", "Hf", "Hf", "Hf", "Si", "Si", "Si", "Si", "Si", "Si", "Si", "Si", "Si", "Si", "Si", "Si", "Hf", "Hf", "Hf", "Hf", "Hf", "Hf", "Hf", "Hf", "Hf", "Hf", "Hf", "Hf", "Si", "Si", "Si", "Si", "Si", "Si", "Si", "Si", "Si", "Si", "Si", "Si", "Hf", "Hf", "Hf", "Hf", "Hf", "Hf", "Hf", "Hf", "Hf", "Hf", "Hf", "Hf"], "cartesian_positions_angstrom": [[-10.352, 12.803, -17.632], [-3.175, 11.315, -17.658], [3.314, 4.855, -17.606], [-6.749, 12.092, -17.66], [-0.322, 5.578, -17.598], [-3.95, 6.284, -17.604], [-2.336, 4.521, -17.049], [-5.194, 10.31, -17.036], [1.268, 3.838, -16.939], [-8.734, 11.058, -17.01], [-1.622, 9.562, -16.898], [-8.005, 16.099, -16.952], [-8.356, 13.669, -16.189], [-4.727, 12.924, -16.225], [1.0, 1.386, -16.112], [-5.591, 7.882, -16.12], [1.681, 6.404, -16.117], [-1.972, 7.113, -16.087], [3.154, 3.528, -15.164], [-4.009, 4.867, -15.106], [-0.627, 4.222, -15.1], [-3.504, 9.992, -15.056], [-10.382, 11.499, -15.074], [-6.89, 10.765, -15.065], [-6.576, 13.334, -14.004], [-7.397, 8.311, -13.794], [-10.114, 14.041, -13.816], [-3.914, 7.338, -13.782], [-0.826, 1.676, -13.798], [-0.195, 6.717, -13.771], [-2.324, 4.315, -12.851], [-4.255, 10.736, -12.525], [-8.347, 10.563, -12.642], [-6.453, 10.878, -10.77], [-10.746, 15.082, -10.233], [2.199, 4.56, -10.065], [-2.139, 8.988, -9.993], [-2.174, 4.099, -10.069], [-2.202, 6.563, -10.205], [-10.797, 12.656, -9.964], [-6.425, 8.475, -9.897], [-6.478, 13.232, -9.868], [-8.621, 8.66, -8.417], [-12.942, 12.945, -8.416], [-4.328, 8.722, -8.386], [-8.604, 12.919, -8.378], [0.123, 4.305, -8.444], [-0.086, 8.659, -8.385], [-8.637, 10.796, -6.83], [-8.676, 15.127, -6.864], [-4.285, 6.5, -6.88], [-4.316, 10.838, -6.837], [0.0, 2.164, -6.901], [-0.005, 6.469, -6.906], [-2.162, 10.809, -5.35], [-6.486, 10.809, -5.35], [2.162, 6.486, -5.35], [-2.162, 6.486, -5.35], [-6.486, 15.133, -5.35], [2.162, 2.162, -5.35], [-6.486, 8.647, -3.822], [-6.486, 12.971, -3.822], [-2.162, 4.324, -3.822], [-2.162, 8.647, -3.822], [-10.809, 12.971, -3.822], [2.162, 4.324, -3.822], [0.0, 8.647, -2.293], [-4.324, 8.647, -2.293], [4.324, 4.324, -2.293], [0.0, 4.324, -2.293], [-4.324, 12.971, -2.293], [-8.647, 12.971, -2.293], [-4.324, 6.486, -0.764], [-4.324, 10.809, -0.764], [0.0, 2.162, -0.764], [0.0, 6.486, -0.764], [-8.647, 10.809, -0.764], [-8.647, 15.133, -0.764], [2.162, 6.486, 0.764], [-2.162, 6.486, 0.764], [-6.486, 15.133, 0.764], [2.162, 2.162, 0.764], [-2.162, 10.809, 0.764], [-6.486, 10.809, 0.764], [-2.162, 4.324, 2.293], [-2.162, 8.647, 2.293], [-10.809, 12.971, 2.293], [2.162, 4.324, 2.293], [-6.486, 8.647, 2.293], [-6.486, 12.971, 2.293], [4.324, 4.324, 3.822], [0.0, 4.324, 3.822], [-4.324, 12.971, 3.822], [-8.647, 12.971, 3.822], [0.0, 8.647, 3.822], [-4.324, 8.647, 3.822], [0.0, 2.162, 5.35], [0.0, 6.486, 5.35], [-8.647, 10.809, 5.35], [-8.647, 15.133, 5.35], [-4.324, 6.486, 5.35], [-4.324, 10.809, 5.35], [-6.49, 15.334, 6.828], [2.159, 2.127, 6.915], [-2.157, 10.612, 6.85], [-6.48, 10.786, 6.823], [2.154, 6.456, 6.921], [-2.17, 6.545, 6.898], [-6.385, 13.061, 8.203], [-6.503, 8.548, 8.259], [-1.93, 8.59, 8.496], [-11.014, 13.015, 8.489], [-2.394, 4.344, 8.483], [2.258, 4.302, 8.541], [-8.644, 12.712, 9.326], [-0.111, 4.328, 9.626], [-4.25, 8.906, 9.443], [-8.616, 8.68, 9.811], [-8.462, 10.902, 11.162], [-4.495, 10.793, 11.168], [-2.185, 4.576, 11.293], [1.657, 4.076, 11.368], [0.036, 6.936, 12.247], [-3.679, 7.536, 12.314], [-0.602, 1.709, 12.266], [-9.95, 14.091, 12.305], [-6.416, 13.323, 12.56], [-0.307, 4.332, 13.409], [-6.701, 10.7, 13.498], [-10.236, 11.538, 13.552], [-3.814, 5.045, 13.584], [3.238, 3.592, 13.613], [-3.24, 10.177, 13.614], [-1.727, 7.221, 14.558], [1.897, 6.488, 14.555], [1.178, 1.449, 14.603], [-4.513, 12.964, 14.683], [-5.371, 7.952, 14.646], [-8.212, 13.718, 14.68], [-7.869, 16.165, 15.405], [-2.077, 4.6, 15.432], [-8.551, 11.106, 15.47], [1.429, 3.915, 15.435], [-1.39, 9.65, 15.427], [-5.002, 10.381, 15.517], [-0.106, 5.674, 16.061], [-6.561, 12.153, 16.121], [-3.713, 6.376, 16.09], [3.485, 4.923, 16.086], [-10.195, 12.84, 16.115], [-2.98, 11.389, 16.168], [-3.377, 8.823, 17.03], [0.228, 8.126, 16.991], [-6.976, 9.551, 17.067], [-9.873, 15.326, 16.998], [-6.253, 14.611, 17.025], [-0.512, 3.064, 16.999], [-5.524, 6.667, 18.1], [-1.932, 5.956, 18.062], [-4.817, 11.718, 18.111], [-12.045, 13.174, 18.062], [-8.421, 12.446, 18.082], [1.65, 5.244, 18.053], [-1.536, 8.549, 19.003], [-2.267, 3.515, 18.991], [-5.133, 9.262, 19.025], [-8.035, 15.05, 18.983], [-8.752, 9.996, 19.016], [1.332, 2.795, 18.98], [-7.145, 8.208, 19.629], [-3.54, 7.491, 19.621], [-6.438, 13.263, 19.614], [-0.676, 1.739, 19.596], [-10.044, 13.989, 19.591], [0.052, 6.779, 19.601], [-3.154, 10.087, 20.567], [-3.874, 5.048, 20.556], [-6.761, 10.808, 20.552], [3.325, 3.612, 20.526], [-10.369, 11.539, 20.531], [-0.275, 4.336, 20.538], [-5.316, 7.926, 21.604], [-1.708, 7.214, 21.592], [-4.604, 12.968, 21.588], [1.165, 1.453, 21.566], [-8.209, 13.697, 21.567], [1.889, 6.502, 21.575], [-1.385, 9.659, 22.536], [-2.102, 4.623, 22.525], [-5.001, 10.374, 22.535], [-7.875, 16.146, 22.495], [-8.605, 11.097, 22.508], [1.498, 3.902, 22.501], [-2.992, 11.428, 23.14], [-3.695, 6.394, 23.143], [-6.603, 12.154, 23.126], [3.507, 4.959, 23.103], [-10.19, 12.873, 23.11], [-0.091, 5.683, 23.131], [-3.391, 8.845, 24.075], [0.233, 8.132, 24.061], [-7.006, 9.56, 24.058], [-9.86, 15.328, 24.016], [-6.266, 14.595, 24.03], [-0.482, 3.084, 24.034], [-5.535, 6.665, 25.122], [-1.916, 5.976, 25.131], [-4.869, 11.712, 25.123], [-12.022, 13.156, 25.07], [-8.443, 12.415, 25.111], [1.698, 5.255, 25.091]]}}, {"contact_face": "(100)", "contact_strains_percent": [0.8, -5.9], "area_angstrom2": 112.2, "formula": "Hf46Si36Te55Zn46", "electron_barrier_eV": 1.64, "hole_barrier_eV": 0.32, "interface_energy_J_per_m2": 1.16, "rough_electron_barriers_at_the_semiconductors_upper_and_lower_faces_from_the_field_in_its_middle_eV": [1.46, 1.82], "k_mesh": [4, 2, 1], "largest_force_eV_per_angstrom": 0.063, "relaxation_settled": true, "thickest_mixed_layer_angstrom": 0.0, "contact_atoms": 82, "contact_atoms_over_3.6_angstrom_from_the_semiconductors": 57, "structure_from_the_learned_potential": {"lattice_angstrom": [[8.647, 0.0, 0.0], [0.0, 12.971, 0.0], [1.661, 3.194, 39.688]], "species": ["Si", "Si", "Si", "Si", "Si", "Si", "Si", "Si", "Si", "Si", "Si", "Si", "Hf", "Hf", "Hf", "Hf", "Hf", "Hf", "Hf", "Hf", "Hf", "Hf", "Hf", "Hf", "Te", "Te", "Te", "Te", "Te", "Te", "Zn", "Zn", "Zn", "Zn", "Te", "Te", "Te", "Te", "Te", "Te", "Zn", "Zn", "Zn", "Zn", "Zn", "Zn", "Te", "Te", "Te", "Te", "Te", "Te", "Zn", "Zn", "Zn", "Zn", "Zn", "Zn", "Te", "Te", "Te", "Te", "Te", "Te", "Zn", "Zn", "Zn", "Zn", "Zn", "Zn", "Te", "Te", "Te", "Te", "Te", "Te", "Zn", "Zn", "Zn", "Zn", "Zn", "Zn", "Te", "Te", "Te", "Te", "Te", "Te", "Zn", "Zn", "Zn", "Zn", "Zn", "Zn", "Te", "Te", "Te", "Te", "Te", "Te", "Zn", "Zn", "Zn", "Zn", "Zn", "Zn", "Te", "Te", "Te", "Te", "Te", "Te", "Zn", "Zn", "Zn", "Zn", "Te", "Zn", "Te", "Te", "Te", "Te", "Te", "Te", "Zn", "Hf", "Hf", "Hf", "Hf", "Hf", "Hf", "Hf", "Hf", "Hf", "Hf", "Si", "Si", "Si", "Si", "Si", "Si", "Si", "Si", "Si", "Si", "Si", "Si", "Hf", "Hf", "Hf", "Hf", "Hf", "Hf", "Hf", "Hf", "Hf", "Hf", "Hf", "Hf", "Si", "Si", "Si", "Si", "Si", "Si", "Si", "Si", "Si", "Si", "Si", "Si", "Hf", "Hf", "Hf", "Hf", "Hf", "Hf", "Hf", "Hf", "Hf", "Hf", "Hf", "Hf"], "cartesian_positions_angstrom": [[4.18, 3.374, -17.399], [7.114, 1.226, -17.385], [4.199, 9.874, -17.376], [1.302, 5.56, -17.379], [7.092, 7.669, -17.361], [1.274, 12.035, -17.311], [6.45, 3.519, -16.878], [0.713, 7.813, -16.84], [6.491, 9.996, -16.829], [3.565, 12.159, -16.815], [3.593, 5.664, -16.829], [0.718, 1.376, -16.783], [4.973, 1.246, -15.912], [2.025, 9.888, -15.896], [2.028, 3.486, -15.874], [4.951, 7.77, -15.875], [7.831, 5.565, -15.736], [7.774, 12.159, -15.692], [4.996, 11.003, -14.921], [7.8, 2.493, -14.922], [7.883, 8.827, -14.911], [4.996, 4.505, -14.913], [2.142, 6.717, -14.896], [2.106, 0.238, -14.841], [3.58, 2.382, -13.607], [2.694, 10.836, -13.267], [4.425, 6.709, -13.096], [7.022, 10.685, -13.036], [8.623, 0.691, -13.023], [8.612, 6.778, -13.011], [6.845, 4.521, -12.702], [2.249, 6.456, -11.412], [2.21, 10.876, -10.63], [6.497, 10.808, -10.254], [2.204, 4.204, -10.182], [6.58, 4.248, -10.117], [6.459, 8.351, -9.9], [6.419, 0.277, -9.889], [2.144, 0.265, -9.869], [2.148, 8.517, -9.749], [4.343, 4.338, -8.652], [0.084, 4.345, -8.605], [8.602, 0.082, -8.381], [4.295, 0.067, -8.33], [8.522, 8.594, -8.277], [4.41, 8.585, -8.268], [4.324, 2.266, -6.879], [4.33, 6.382, -6.87], [4.321, 10.813, -6.852], [0.005, 2.252, -6.877], [0.004, 6.402, -6.86], [8.64, 10.832, -6.871], [6.486, 10.809, -5.35], [6.486, 2.162, -5.35], [6.486, 6.486, -5.35], [2.162, 10.809, -5.35], [2.162, 2.162, -5.35], [2.162, 6.486, -5.35], [6.486, 12.971, -3.822], [6.486, 4.324, -3.822], [6.486, 8.647, -3.822], [2.162, 12.971, -3.822], [2.162, 4.324, -3.822], [2.162, 8.647, -3.822], [0.0, 8.647, -2.293], [0.0, 0.0, -2.293], [0.0, 4.324, -2.293], [4.324, 8.647, -2.293], [4.324, 0.0, -2.293], [4.324, 4.324, -2.293], [0.0, 10.809, -0.764], [0.0, 2.162, -0.764], [0.0, 6.486, -0.764], [4.324, 10.809, -0.764], [4.324, 2.162, -0.764], [4.324, 6.486, -0.764], [2.162, 6.486, 0.764], [2.162, 10.809, 0.764], [2.162, 2.162, 0.764], [6.486, 6.486, 0.764], [6.486, 10.809, 0.764], [6.486, 2.162, 0.764], [2.162, 8.647, 2.293], [2.162, 12.971, 2.293], [2.162, 4.324, 2.293], [6.486, 8.647, 2.293], [6.486, 12.971, 2.293], [6.486, 4.324, 2.293], [4.324, 4.324, 3.822], [4.324, 8.647, 3.822], [4.324, 0.0, 3.822], [8.647, 4.324, 3.822], [8.647, 8.647, 3.822], [8.647, 0.0, 3.822], [4.324, 6.486, 5.35], [4.324, 10.809, 5.35], [4.324, 2.162, 5.35], [8.647, 6.486, 5.35], [8.647, 10.809, 5.35], [8.647, 2.162, 5.35], [6.482, 2.31, 6.91], [6.474, 6.414, 6.899], [6.464, 10.686, 6.914], [2.17, 2.348, 6.814], [2.183, 6.312, 6.859], [2.182, 10.787, 6.876], [2.299, 0.121, 8.275], [6.133, 8.551, 8.407], [1.997, 4.298, 8.511], [2.158, 8.556, 8.377], [6.707, 4.358, 8.538], [6.396, 0.028, 8.424], [4.362, 3.98, 9.45], [8.43, 8.61, 9.421], [0.08, 0.052, 9.534], [4.288, 0.334, 10.023], [0.206, 10.786, 10.87], [2.955, 8.701, 10.921], [4.367, 2.487, 11.66], [0.1, 1.4, 11.928], [3.107, 5.656, 11.966], [8.543, 7.36, 12.045], [5.832, 9.83, 12.086], [3.172, 12.09, 12.205], [7.166, 5.078, 13.104], [1.583, 9.819, 13.179], [7.429, 11.969, 13.191], [1.743, 3.381, 13.209], [4.369, 7.768, 13.304], [4.572, 4.413, 14.181], [7.322, 2.357, 14.186], [1.605, 6.622, 14.267], [1.592, 0.167, 14.27], [7.371, 8.774, 14.301], [4.516, 10.923, 14.37], [5.794, 0.153, 14.984], [5.893, 6.527, 15.077], [0.089, 4.412, 15.066], [3.032, 2.198, 15.116], [0.092, 10.88, 15.138], [2.934, 8.735, 15.203], [2.366, 4.465, 15.727], [8.055, 0.198, 15.727], [5.251, 2.376, 15.78], [2.328, 11.022, 15.78], [8.113, 6.666, 15.8], [5.212, 8.784, 15.815], [6.598, 10.959, 16.723], [6.62, 4.459, 16.777], [3.73, 0.137, 16.756], [0.819, 8.789, 16.742], [3.721, 6.584, 16.706], [0.823, 2.299, 16.699], [0.814, 12.042, 17.748], [0.851, 5.521, 17.75], [6.6, 1.217, 17.761], [3.707, 9.872, 17.766], [6.601, 7.687, 17.786], [3.723, 3.373, 17.765], [8.11, 9.932, 18.728], [8.134, 3.434, 18.734], [5.242, 12.099, 18.742], [2.359, 7.754, 18.716], [5.233, 5.6, 18.737], [2.347, 1.288, 18.724], [0.09, 1.172, 19.327], [0.101, 7.652, 19.323], [5.865, 3.328, 19.334], [2.972, 11.989, 19.317], [5.855, 9.816, 19.314], [2.976, 5.486, 19.324], [7.382, 12.034, 20.31], [7.38, 5.545, 20.293], [4.478, 1.237, 20.318], [1.609, 9.878, 20.288], [4.486, 7.718, 20.299], [1.622, 3.388, 20.31], [1.617, 0.152, 21.321], [1.622, 6.643, 21.316], [7.386, 2.32, 21.335], [4.504, 10.961, 21.313], [7.375, 8.805, 21.311], [4.489, 4.47, 21.328]]}, "structure_relaxed_in_r2scan": {"lattice_angstrom": [[8.647, 0.0, 0.0], [0.0, 12.971, 0.0], [1.653, 3.191, 39.661]], "species": ["Si", "Si", "Si", "Si", "Si", "Si", "Si", "Si", "Si", "Si", "Si", "Si", "Hf", "Hf", "Hf", "Hf", "Hf", "Hf", "Hf", "Hf", "Hf", "Hf", "Hf", "Hf", "Te", "Te", "Te", "Te", "Te", "Te", "Zn", "Zn", "Zn", "Zn", "Te", "Te", "Te", "Te", "Te", "Te", "Zn", "Zn", "Zn", "Zn", "Zn", "Zn", "Te", "Te", "Te", "Te", "Te", "Te", "Zn", "Zn", "Zn", "Zn", "Zn", "Zn", "Te", "Te", "Te", "Te", "Te", "Te", "Zn", "Zn", "Zn", "Zn", "Zn", "Zn", "Te", "Te", "Te", "Te", "Te", "Te", "Zn", "Zn", "Zn", "Zn", "Zn", "Zn", "Te", "Te", "Te", "Te", "Te", "Te", "Zn", "Zn", "Zn", "Zn", "Zn", "Zn", "Te", "Te", "Te", "Te", "Te", "Te", "Zn", "Zn", "Zn", "Zn", "Zn", "Zn", "Te", "Te", "Te", "Te", "Te", "Te", "Zn", "Zn", "Zn", "Zn", "Te", "Zn", "Te", "Te", "Te", "Te", "Te", "Te", "Zn", "Hf", "Hf", "Hf", "Hf", "Hf", "Hf", "Hf", "Hf", "Hf", "Hf", "Si", "Si", "Si", "Si", "Si", "Si", "Si", "Si", "Si", "Si", "Si", "Si", "Hf", "Hf", "Hf", "Hf", "Hf", "Hf", "Hf", "Hf", "Hf", "Hf", "Hf", "Hf", "Si", "Si", "Si", "Si", "Si", "Si", "Si", "Si", "Si", "Si", "Si", "Si", "Hf", "Hf", "Hf", "Hf", "Hf", "Hf", "Hf", "Hf", "Hf", "Hf", "Hf", "Hf"], "cartesian_positions_angstrom": [[4.19, 3.354, -17.405], [7.122, 1.212, -17.404], [4.191, 9.869, -17.383], [1.299, 5.548, -17.399], [7.098, 7.648, -17.361], [1.269, 12.023, -17.296], [6.459, 3.502, -16.863], [0.719, 7.808, -16.837], [6.48, 9.988, -16.834], [3.566, 12.165, -16.81], [3.582, 5.646, -16.85], [0.716, 1.374, -16.781], [5.016, 1.229, -15.92], [2.038, 9.878, -15.905], [2.022, 3.486, -15.888], [4.957, 7.765, -15.896], [7.86, 5.546, -15.714], [7.74, 12.185, -15.653], [4.96, 10.988, -14.932], [7.831, 2.491, -14.916], [7.869, 8.812, -14.92], [4.996, 4.533, -14.948], [2.14, 6.678, -14.901], [2.12, 0.254, -14.844], [3.61, 2.377, -13.643], [2.687, 10.85, -13.263], [4.433, 6.721, -13.127], [7.002, 10.671, -13.062], [8.611, 0.648, -13.039], [8.623, 6.804, -13.015], [6.844, 4.561, -12.722], [2.27, 6.462, -11.395], [2.211, 10.883, -10.628], [6.489, 10.816, -10.245], [2.197, 4.197, -10.202], [6.575, 4.239, -10.148], [6.453, 8.354, -9.909], [6.413, 0.284, -9.889], [2.141, 0.27, -9.862], [2.144, 8.522, -9.755], [4.334, 4.335, -8.66], [0.079, 4.349, -8.614], [8.597, 0.078, -8.372], [4.294, 0.062, -8.323], [8.509, 8.599, -8.272], [4.415, 8.591, -8.261], [4.324, 2.265, -6.882], [4.329, 6.382, -6.88], [4.32, 10.817, -6.854], [0.004, 2.252, -6.882], [0.003, 6.404, -6.869], [8.64, 10.832, -6.873], [6.486, 10.809, -5.35], [6.486, 2.162, -5.35], [6.486, 6.486, -5.35], [2.162, 10.809, -5.35], [2.162, 2.162, -5.35], [2.162, 6.486, -5.35], [6.486, 12.971, -3.822], [6.486, 4.324, -3.822], [6.486, 8.647, -3.822], [2.162, 12.971, -3.822], [2.162, 4.324, -3.822], [2.162, 8.647, -3.822], [0.0, 8.647, -2.293], [0.0, 0.0, -2.293], [0.0, 4.324, -2.293], [4.324, 8.647, -2.293], [4.324, 0.0, -2.293], [4.324, 4.324, -2.293], [0.0, 10.809, -0.764], [0.0, 2.162, -0.764], [0.0, 6.486, -0.764], [4.324, 10.809, -0.764], [4.324, 2.162, -0.764], [4.324, 6.486, -0.764], [2.162, 6.486, 0.764], [2.162, 10.809, 0.764], [2.162, 2.162, 0.764], [6.486, 6.486, 0.764], [6.486, 10.809, 0.764], [6.486, 2.162, 0.764], [2.162, 8.647, 2.293], [2.162, 12.971, 2.293], [2.162, 4.324, 2.293], [6.486, 8.647, 2.293], [6.486, 12.971, 2.293], [6.486, 4.324, 2.293], [4.324, 4.324, 3.822], [4.324, 8.647, 3.822], [4.324, 0.0, 3.822], [8.647, 4.324, 3.822], [8.647, 8.647, 3.822], [8.647, 0.0, 3.822], [4.324, 6.486, 5.35], [4.324, 10.809, 5.35], [4.324, 2.162, 5.35], [8.647, 6.486, 5.35], [8.647, 10.809, 5.35], [8.647, 2.162, 5.35], [6.479, 2.32, 6.9], [6.476, 6.403, 6.886], [6.468, 10.675, 6.905], [2.168, 2.368, 6.804], [2.182, 6.296, 6.851], [2.179, 10.785, 6.871], [2.311, 0.133, 8.262], [6.112, 8.538, 8.398], [1.997, 4.3, 8.528], [2.188, 8.547, 8.375], [6.728, 4.357, 8.534], [6.397, 0.033, 8.423], [4.381, 3.976, 9.421], [8.436, 8.681, 9.32], [0.088, 0.05, 9.522], [4.287, 0.356, 10.018], [0.196, 10.788, 10.853], [2.896, 8.701, 10.941], [4.388, 2.484, 11.666], [0.087, 1.391, 11.963], [3.126, 5.646, 11.998], [8.589, 7.367, 12.073], [5.854, 9.825, 12.113], [3.159, 12.067, 12.202], [7.181, 5.143, 13.13], [1.558, 9.823, 13.195], [7.445, 11.96, 13.218], [1.75, 3.382, 13.219], [4.339, 7.79, 13.313], [4.588, 4.408, 14.216], [7.288, 2.377, 14.206], [1.62, 6.611, 14.31], [1.608, 0.155, 14.289], [7.375, 8.773, 14.329], [4.502, 10.928, 14.382], [5.798, 0.161, 14.996], [5.886, 6.539, 15.093], [0.101, 4.414, 15.072], [3.046, 2.197, 15.104], [0.097, 10.885, 15.174], [2.932, 8.745, 15.227], [2.373, 4.459, 15.757], [8.055, 0.215, 15.748], [5.24, 2.365, 15.815], [2.331, 11.032, 15.81], [8.105, 6.666, 15.833], [5.206, 8.799, 15.836], [6.592, 10.966, 16.727], [6.619, 4.458, 16.775], [3.727, 0.145, 16.768], [0.815, 8.788, 16.75], [3.714, 6.594, 16.718], [0.834, 2.312, 16.71], [0.828, 12.062, 17.763], [0.857, 5.536, 17.776], [6.603, 1.226, 17.782], [3.714, 9.891, 17.786], [6.607, 7.693, 17.809], [3.729, 3.386, 17.796], [8.106, 9.954, 18.714], [8.136, 3.445, 18.72], [5.242, 12.113, 18.732], [2.356, 7.778, 18.703], [5.233, 5.611, 18.725], [2.344, 1.301, 18.717], [0.087, 1.158, 19.334], [0.109, 7.641, 19.326], [5.868, 3.312, 19.341], [2.97, 11.978, 19.32], [5.856, 9.804, 19.318], [2.98, 5.468, 19.33], [7.369, 12.023, 20.297], [7.381, 5.535, 20.259], [4.467, 1.228, 20.295], [1.594, 9.87, 20.259], [4.474, 7.711, 20.265], [1.616, 3.371, 20.291], [1.607, 0.135, 21.313], [1.62, 6.624, 21.293], [7.375, 2.305, 21.318], [4.498, 10.949, 21.301], [7.377, 8.786, 21.297], [4.483, 4.455, 21.322]]}}, {"contact_face": "(010)", "contact_strains_percent": [6.1, -1.8], "area_angstrom2": 112.2, "formula": "Hf51Si48Te54Zn48", "electron_barrier_eV": 0.97, "hole_barrier_eV": 0.99, "interface_energy_J_per_m2": 1.26, "k_mesh": [4, 2, 1], "largest_force_eV_per_angstrom": 0.058, "relaxation_settled": true, "thickest_mixed_layer_angstrom": 1.5, "contact_atoms": 99, "contact_atoms_over_3.6_angstrom_from_the_semiconductors": 74, "structure_from_the_learned_potential": {"lattice_angstrom": [[8.647, 0.0, 0.0], [0.0, 12.971, 0.0], [1.64, 5.15, 42.523]], "species": ["Si", "Si", "Si", "Si", "Si", "Si", "Hf", "Hf", "Hf", "Hf", "Hf", "Hf", "Hf", "Hf", "Hf", "Hf", "Hf", "Si", "Hf", "Si", "Si", "Si", "Si", "Si", "Zn", "Hf", "Te", "Hf", "Te", "Te", "Te", "Te", "Te", "Zn", "Zn", "Zn", "Zn", "Zn", "Te", "Te", "Te", "Te", "Te", "Te", "Zn", "Zn", "Zn", "Zn", "Zn", "Zn", "Te", "Te", "Te", "Te", "Te", "Te", "Zn", "Zn", "Zn", "Zn", "Zn", "Zn", "Te", "Te", "Te", "Te", "Te", "Te", "Zn", "Zn", "Zn", "Zn", "Zn", "Zn", "Te", "Te", "Te", "Te", "Te", "Te", "Zn", "Zn", "Zn", "Zn", "Zn", "Zn", "Te", "Te", "Te", "Te", "Te", "Te", "Zn", "Zn", "Zn", "Zn", "Zn", "Zn", "Te", "Te", "Te", "Te", "Te", "Te", "Zn", "Zn", "Zn", "Zn", "Zn", "Zn", "Te", "Te", "Te", "Te", "Te", "Te", "Zn", "Zn", "Zn", "Zn", "Zn", "Zn", "Te", "Te", "Te", "Te", "Te", "Te", "Hf", "Hf", "Hf", "Si", "Si", "Si", "Si", "Si", "Si", "Hf", "Hf", "Hf", "Hf", "Si", "Hf", "Hf", "Hf", "Si", "Si", "Hf", "Si", "Hf", "Hf", "Si", "Si", "Hf", "Hf", "Hf", "Si", "Si", "Si", "Hf", "Hf", "Hf", "Si", "Si", "Si", "Hf", "Hf", "Hf", "Si", "Si", "Si", "Hf", "Hf", "Hf", "Si", "Si", "Si", "Hf", "Hf", "Hf", "Si", "Si", "Si", "Hf", "Hf", "Hf", "Si", "Si", "Si", "Hf", "Hf", "Hf", "Si", "Si", "Si", "Hf", "Hf", "Hf", "Si", "Si", "Si"], "cartesian_positions_angstrom": [[5.544, 3.198, -17.518], [2.617, 7.522, -17.5], [3.263, 0.082, -17.493], [0.4, 4.358, -17.489], [8.339, 11.779, -17.484], [6.119, 8.713, -17.48], [0.345, 9.141, -17.486], [6.118, 0.525, -17.489], [3.253, 4.865, -17.479], [1.064, 1.561, -17.474], [3.922, 10.207, -17.472], [6.835, 5.876, -17.469], [1.711, 11.625, -15.757], [0.982, 6.358, -15.732], [3.932, 2.052, -15.712], [4.583, 7.371, -15.714], [7.506, 3.012, -15.704], [8.154, 0.294, -15.648], [6.699, 10.649, -15.627], [4.448, 12.234, -15.611], [1.63, 3.592, -15.606], [7.339, 7.948, -15.59], [5.147, 4.54, -15.579], [2.318, 8.907, -15.571], [7.02, 5.616, -14.491], [6.241, 0.251, -13.818], [8.476, 10.928, -13.142], [6.646, 8.499, -13.007], [4.732, 10.772, -12.958], [8.218, 2.27, -12.945], [4.563, 6.592, -12.929], [0.259, 6.679, -12.908], [4.146, 2.123, -12.864], [2.252, 10.772, -11.613], [1.874, 2.065, -11.498], [2.391, 6.371, -11.308], [6.254, 2.449, -11.226], [6.594, 10.946, -11.042], [2.092, 12.879, -10.002], [6.625, 8.566, -10.013], [2.26, 8.66, -10.026], [6.418, 4.634, -9.949], [2.124, 4.207, -9.917], [6.45, 0.19, -9.783], [8.524, 4.333, -8.445], [4.361, 4.308, -8.407], [4.423, 8.637, -8.452], [0.102, 8.622, -8.421], [4.228, -0.004, -8.357], [0.012, 12.972, -8.323], [4.305, 2.162, -6.872], [4.311, 6.5, -6.899], [4.326, 10.781, -6.907], [0.009, 2.191, -6.88], [0.02, 6.484, -6.89], [8.653, 10.777, -6.892], [6.486, 10.809, -5.35], [6.486, 2.162, -5.35], [6.486, 6.486, -5.35], [2.162, 10.809, -5.35], [2.162, 2.162, -5.35], [2.162, 6.486, -5.35], [6.486, 12.971, -3.822], [6.486, 4.324, -3.822], [6.486, 8.647, -3.822], [2.162, 12.971, -3.822], [2.162, 4.324, -3.822], [2.162, 8.647, -3.822], [0.0, 8.647, -2.293], [0.0, 0.0, -2.293], [0.0, 4.324, -2.293], [4.324, 8.647, -2.293], [4.324, 0.0, -2.293], [4.324, 4.324, -2.293], [0.0, 10.809, -0.764], [0.0, 2.162, -0.764], [0.0, 6.486, -0.764], [4.324, 10.809, -0.764], [4.324, 2.162, -0.764], [4.324, 6.486, -0.764], [2.162, 6.486, 0.764], [2.162, 10.809, 0.764], [2.162, 2.162, 0.764], [6.486, 6.486, 0.764], [6.486, 10.809, 0.764], [6.486, 2.162, 0.764], [2.162, 8.647, 2.293], [2.162, 12.971, 2.293], [2.162, 4.324, 2.293], [6.486, 8.647, 2.293], [6.486, 12.971, 2.293], [6.486, 4.324, 2.293], [4.324, 4.324, 3.822], [4.324, 8.647, 3.822], [4.324, 0.0, 3.822], [8.647, 4.324, 3.822], [8.647, 8.647, 3.822], [8.647, 0.0, 3.822], [4.324, 6.486, 5.35], [4.324, 10.809, 5.35], [4.324, 2.162, 5.35], [8.647, 6.486, 5.35], [8.647, 10.809, 5.35], [8.647, 2.162, 5.35], [6.483, 2.235, 6.885], [6.49, 6.424, 6.867], [6.483, 10.784, 6.876], [2.165, 2.217, 6.837], [2.157, 6.48, 6.881], [2.164, 10.752, 6.851], [2.185, 0.01, 8.294], [6.531, 8.597, 8.37], [6.442, 0.027, 8.391], [2.15, 4.314, 8.424], [2.118, 8.641, 8.431], [6.491, 4.33, 8.515], [0.057, 0.118, 9.767], [4.362, 8.548, 9.81], [4.228, 0.044, 9.9], [4.274, 4.346, 9.996], [0.042, 4.395, 10.045], [8.593, 8.628, 10.022], [4.357, 10.748, 11.293], [8.536, 10.971, 11.311], [8.608, 2.084, 11.447], [4.295, 6.508, 11.485], [4.156, 2.129, 11.606], [0.308, 6.548, 11.625], [6.3, 12.793, 12.186], [2.606, 6.683, 13.855], [1.974, 1.47, 13.89], [2.074, 9.437, 13.905], [1.358, 4.123, 13.947], [7.093, 8.483, 13.952], [5.045, 5.158, 13.948], [4.236, 12.758, 13.96], [7.855, 0.865, 14.03], [4.864, 10.052, 14.043], [7.718, 5.722, 14.099], [5.625, 2.408, 14.115], [8.432, 11.01, 14.123], [3.292, 8.642, 15.774], [2.643, 11.475, 15.79], [3.369, 3.923, 15.811], [5.513, 7.16, 15.834], [1.098, 5.56, 15.822], [3.939, 1.255, 15.816], [0.442, 8.212, 15.836], [0.472, 0.031, 15.83], [8.426, 2.871, 15.848], [6.212, 12.517, 15.864], [6.81, 9.851, 15.884], [6.211, 4.352, 15.897], [7.769, 5.679, 17.699], [1.994, 1.357, 17.676], [4.848, 9.994, 17.692], [7.129, 8.32, 17.71], [1.395, 4.019, 17.692], [4.238, 12.655, 17.684], [2.711, 6.711, 17.685], [5.587, 2.374, 17.699], [8.48, 11.03, 17.697], [2.025, 9.517, 17.67], [4.903, 5.205, 17.702], [7.794, 0.876, 17.681], [0.468, 8.207, 19.524], [3.351, 3.878, 19.533], [6.225, 12.528, 19.517], [1.088, 5.55, 19.527], [3.955, 1.222, 19.522], [6.839, 9.876, 19.521], [5.5, 7.169, 19.535], [8.393, 2.847, 19.526], [2.618, 11.493, 19.521], [6.201, 4.353, 19.53], [0.432, 0.035, 19.519], [3.309, 8.677, 19.518], [7.756, 5.677, 21.354], [1.981, 1.348, 21.349], [4.873, 10.001, 21.348], [7.144, 8.333, 21.349], [1.372, 4.002, 21.358], [4.25, 12.651, 21.351], [2.718, 6.706, 21.349], [5.593, 2.381, 21.351], [8.484, 11.032, 21.346], [2.028, 9.525, 21.351], [4.904, 5.197, 21.362], [7.784, 0.874, 21.352], [0.48, 8.202, 23.17], [3.338, 3.878, 23.203], [6.226, 12.53, 23.178], [1.083, 5.542, 23.186], [3.952, 1.225, 23.174], [6.855, 9.882, 23.174], [5.52, 7.178, 23.18], [8.378, 2.839, 23.181], [2.618, 11.492, 23.188], [6.194, 4.355, 23.192], [0.42, 0.027, 23.197], [3.326, 8.68, 23.181]]}, "structure_relaxed_in_r2scan": {"lattice_angstrom": [[8.647, 0.0, 0.0], [0.0, 12.971, 0.0], [1.623, 5.158, 42.594]], "species": ["Si", "Si", "Si", "Si", "Si", "Si", "Hf", "Hf", "Hf", "Hf", "Hf", "Hf", "Hf", "Hf", "Hf", "Hf", "Hf", "Si", "Hf", "Si", "Si", "Si", "Si", "Si", "Zn", "Hf", "Te", "Hf", "Te", "Te", "Te", "Te", "Te", "Zn", "Zn", "Zn", "Zn", "Zn", "Te", "Te", "Te", "Te", "Te", "Te", "Zn", "Zn", "Zn", "Zn", "Zn", "Zn", "Te", "Te", "Te", "Te", "Te", "Te", "Zn", "Zn", "Zn", "Zn", "Zn", "Zn", "Te", "Te", "Te", "Te", "Te", "Te", "Zn", "Zn", "Zn", "Zn", "Zn", "Zn", "Te", "Te", "Te", "Te", "Te", "Te", "Zn", "Zn", "Zn", "Zn", "Zn", "Zn", "Te", "Te", "Te", "Te", "Te", "Te", "Zn", "Zn", "Zn", "Zn", "Zn", "Zn", "Te", "Te", "Te", "Te", "Te", "Te", "Zn", "Zn", "Zn", "Zn", "Zn", "Zn", "Te", "Te", "Te", "Te", "Te", "Te", "Zn", "Zn", "Zn", "Zn", "Zn", "Zn", "Te", "Te", "Te", "Te", "Te", "Te", "Hf", "Hf", "Hf", "Si", "Si", "Si", "Si", "Si", "Si", "Hf", "Hf", "Hf", "Hf", "Si", "Hf", "Hf", "Hf", "Si", "Si", "Hf", "Si", "Hf", "Hf", "Si", "Si", "Hf", "Hf", "Hf", "Si", "Si", "Si", "Hf", "Hf", "Hf", "Si", "Si", "Si", "Hf", "Hf", "Hf", "Si", "Si", "Si", "Hf", "Hf", "Hf", "Si", "Si", "Si", "Hf", "Hf", "Hf", "Si", "Si", "Si", "Hf", "Hf", "Hf", "Si", "Si", "Si", "Hf", "Hf", "Hf", "Si", "Si", "Si", "Hf", "Hf", "Hf", "Si", "Si", "Si"], "cartesian_positions_angstrom": [[5.547, 3.185, -17.541], [2.634, 7.496, -17.527], [3.253, 0.071, -17.51], [0.409, 4.345, -17.51], [8.35, 11.749, -17.498], [6.104, 8.712, -17.497], [0.341, 9.124, -17.521], [6.11, 0.511, -17.488], [3.256, 4.85, -17.505], [1.075, 1.549, -17.495], [3.92, 10.21, -17.482], [6.846, 5.869, -17.49], [1.712, 11.619, -15.794], [0.994, 6.353, -15.764], [3.939, 2.022, -15.744], [4.57, 7.355, -15.721], [7.513, 3.017, -15.744], [8.185, 0.291, -15.666], [6.7, 10.643, -15.636], [4.438, 12.2, -15.634], [1.63, 3.607, -15.615], [7.354, 7.946, -15.612], [5.152, 4.53, -15.6], [2.308, 8.898, -15.616], [7.035, 5.667, -14.592], [6.264, 0.254, -13.823], [8.462, 10.943, -13.123], [6.655, 8.477, -13.075], [4.771, 10.775, -12.947], [8.216, 2.27, -12.934], [4.51, 6.658, -12.917], [0.242, 6.663, -12.924], [4.156, 2.155, -12.869], [2.255, 10.782, -11.602], [1.895, 2.078, -11.503], [2.368, 6.404, -11.323], [6.252, 2.453, -11.226], [6.619, 10.885, -11.018], [2.084, 12.896, -9.983], [6.62, 8.525, -9.967], [2.248, 8.677, -9.984], [6.414, 4.628, -9.927], [2.123, 4.226, -9.911], [6.445, 0.166, -9.798], [8.527, 4.332, -8.448], [4.352, 4.306, -8.404], [4.426, 8.647, -8.453], [0.089, 8.633, -8.411], [4.231, -0.001, -8.371], [-0.002, 12.976, -8.33], [4.305, 2.159, -6.858], [4.31, 6.501, -6.882], [4.325, 10.791, -6.889], [0.008, 2.189, -6.865], [0.019, 6.483, -6.873], [8.65, 10.789, -6.872], [6.486, 10.809, -5.35], [6.486, 2.162, -5.35], [6.486, 6.486, -5.35], [2.162, 10.809, -5.35], [2.162, 2.162, -5.35], [2.162, 6.486, -5.35], [6.486, 12.971, -3.822], [6.486, 4.324, -3.822], [6.486, 8.647, -3.822], [2.162, 12.971, -3.822], [2.162, 4.324, -3.822], [2.162, 8.647, -3.822], [0.0, 8.647, -2.293], [0.0, 0.0, -2.293], [0.0, 4.324, -2.293], [4.324, 8.647, -2.293], [4.324, 0.0, -2.293], [4.324, 4.324, -2.293], [0.0, 10.809, -0.764], [0.0, 2.162, -0.764], [0.0, 6.486, -0.764], [4.324, 10.809, -0.764], [4.324, 2.162, -0.764], [4.324, 6.486, -0.764], [2.162, 6.486, 0.764], [2.162, 10.809, 0.764], [2.162, 2.162, 0.764], [6.486, 6.486, 0.764], [6.486, 10.809, 0.764], [6.486, 2.162, 0.764], [2.162, 8.647, 2.293], [2.162, 12.971, 2.293], [2.162, 4.324, 2.293], [6.486, 8.647, 2.293], [6.486, 12.971, 2.293], [6.486, 4.324, 2.293], [4.324, 4.324, 3.822], [4.324, 8.647, 3.822], [4.324, 0.0, 3.822], [8.647, 4.324, 3.822], [8.647, 8.647, 3.822], [8.647, 0.0, 3.822], [4.324, 6.486, 5.35], [4.324, 10.809, 5.35], [4.324, 2.162, 5.35], [8.647, 6.486, 5.35], [8.647, 10.809, 5.35], [8.647, 2.162, 5.35], [6.484, 2.236, 6.892], [6.489, 6.423, 6.872], [6.482, 10.789, 6.882], [2.165, 2.22, 6.844], [2.158, 6.491, 6.889], [2.164, 10.744, 6.856], [2.199, 0.007, 8.284], [6.516, 8.601, 8.349], [6.455, 0.03, 8.379], [2.163, 4.322, 8.404], [2.092, 8.645, 8.426], [6.497, 4.333, 8.495], [0.077, 0.112, 9.761], [4.344, 8.556, 9.795], [4.238, 0.066, 9.886], [4.281, 4.355, 9.991], [0.054, 4.374, 10.022], [8.554, 8.614, 10.028], [4.363, 10.761, 11.277], [8.558, 10.957, 11.309], [8.639, 2.076, 11.432], [4.352, 6.519, 11.452], [4.153, 2.147, 11.581], [0.291, 6.524, 11.576], [6.32, 12.763, 12.193], [2.623, 6.682, 13.859], [1.96, 1.462, 13.89], [2.091, 9.432, 13.911], [1.345, 4.117, 13.967], [7.093, 8.477, 13.959], [5.051, 5.167, 13.957], [4.208, 12.754, 13.955], [7.832, 0.889, 14.041], [4.861, 10.047, 14.059], [7.744, 5.731, 14.084], [5.604, 2.416, 14.102], [8.427, 11.034, 14.133], [3.315, 8.622, 15.776], [2.647, 11.465, 15.796], [3.385, 3.929, 15.811], [5.531, 7.15, 15.84], [1.104, 5.581, 15.83], [3.927, 1.265, 15.809], [0.472, 8.22, 15.833], [0.486, 0.035, 15.819], [8.421, 2.86, 15.84], [6.215, 12.5, 15.874], [6.824, 9.838, 15.885], [6.222, 4.348, 15.886], [7.761, 5.661, 17.694], [1.977, 1.329, 17.668], [4.85, 9.978, 17.691], [7.14, 8.312, 17.714], [1.392, 4.005, 17.698], [4.239, 12.648, 17.69], [2.698, 6.727, 17.69], [5.564, 2.401, 17.701], [8.474, 11.053, 17.696], [2.022, 9.52, 17.676], [4.889, 5.209, 17.702], [7.772, 0.88, 17.685], [0.475, 8.217, 19.549], [3.354, 3.891, 19.558], [6.218, 12.539, 19.542], [1.086, 5.562, 19.539], [3.944, 1.235, 19.535], [6.839, 9.882, 19.536], [5.506, 7.147, 19.548], [8.391, 2.822, 19.54], [2.62, 11.47, 19.54], [6.212, 4.35, 19.544], [0.439, 0.028, 19.528], [3.32, 8.668, 19.536], [7.75, 5.666, 21.386], [1.968, 1.33, 21.372], [4.868, 9.992, 21.377], [7.142, 8.32, 21.377], [1.364, 3.986, 21.387], [4.238, 12.637, 21.379], [2.705, 6.721, 21.388], [5.575, 2.399, 21.378], [8.476, 11.052, 21.375], [2.016, 9.528, 21.386], [4.889, 5.201, 21.394], [7.761, 0.88, 21.382], [0.475, 8.209, 23.219], [3.335, 3.9, 23.251], [6.214, 12.553, 23.215], [1.066, 5.539, 23.235], [3.946, 1.237, 23.218], [6.849, 9.892, 23.218], [5.523, 7.151, 23.217], [8.377, 2.815, 23.221], [2.624, 11.473, 23.242], [6.201, 4.345, 23.24], [0.418, 0.017, 23.238], [3.329, 8.674, 23.226]]}}], "notes_on_the_results": {"notes": ["in cells 1, 2, 3 and 4 the two interfaces together are rich in the semiconductor's anions, as the search could choose among a face's endings and add atoms; a real contact with fewer to draw on could have another barrier", "in 1 of its 4 cells the two crystals have mixed, so the interface isn't abrupt: the barrier there is that of the mixed layer found, and not of the contact's own crystal and face, and the interface energy includes the heat of that reaction, as far as this thin cell and short search let it go", "the search could add or remove atoms at the chemical potentials given, as if from a reservoir, and the interface energy includes what that gained; had the two crystals been their only source, with pure elements left over, the same cells would give 1.90 J/m², or less if those elements reacted in turn", "the calculated gap is 0.2 to 0.4 eV narrower than the measured one"]}, "run_times": ["structure search with the learned potential PET-MAD, 4 runs (157 to 211 atoms): 934 to 1,545 s each on 16 vCPUs (AMD EPYC).", "r²SCAN relaxation in our DFT code (157 atoms): 623 s on 16 vCPUs (Intel Xeon).", "r²SCAN single point in our DFT code (157 atoms): 992 s on 60 vCPUs (AMD EPYC).", "r²SCAN relaxation in our DFT code, 3 runs (183 to 211 atoms): 207 to 400 s each on 60 vCPUs (Intel Xeon).", "r²SCAN single point in our DFT code, 3 runs (183 to 211 atoms): 253 to 401 s each on 60 vCPUs (Intel Xeon)."]}